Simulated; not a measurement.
{"formula": "C15H12N2O4S", "space_group": "P-1", "property": "relaxed structure and formation energy", "method": {"name": "r²SCAN+rVV10", "program": "dft", "known_error": "On molecular and organic crystals with hydrogen in our tests, none with a Hubbard U, it put 14 formation energies 0.1 eV per atom below their measured enthalpies, and made volumes 5% too small, on average. Its competing phases and elements may have used any of our builds. Put on one zero, their energies agreed within 0.13 meV per atom in nine of ten, but about one magnetic run in fifty ended in another state."}, "notes": ["The hull is built from a list of measured and predicted phases of these elements, in the same method. Most of those were relaxed by a learned potential and then loosely by DFT, which in a few left the potential's cell as it was.", "The formation energy leaves out zero-point energy, which matters with so much hydrogen, and in our tests those of compounds rich in N–H bonds lay 0.06 to 0.19 eV per atom below their measured enthalpies.", "The cohesive energy is relative to free atoms, and not to free molecules.", "An organic compound can lie far above the hull and still keep, since its bonds change only over high barriers.", "The groups are judged by their atoms' distances, and leave out bonds to metals.", "A label such as C1 counts that element's sites, in the structure's order.", "The formation energy is relative to graphite, H₂ molecules, O₂ molecules, N₂ molecules and orthorhombic S₈.", "Our list of phases has no other structure of this formula, so none was compared."], "caution": "Some of these results are doubtful; see the notes after them.", "values": {"formation_energy_eV_per_atom": -0.117, "energy_above_hull_meV_per_atom": 336, "cohesive_energy_eV_per_atom": 5.05, "band_gap_eV": 1.8, "gap_is_direct": false, "least_direct_gap_eV": 1.83, "density_g_per_cm3": 1.63, "volume_Å3_per_atom": 9.47, "magnetic_order": "none", "covalent_groups_of_non_metals_per_formula_unit": {"C15H12N2O4S": 1}, "dimensions_of_bonding": 0, "is_polar": false, "nearest_neighbours_Å": {"H–N": 1.01, "C–H": 1.08, "C–N": 1.16, "C–O": 1.35, "C–C": 1.37, "C–S": 1.71}, "neighbours": {"C1, C2, C10 and C12": "1 O at 1.35 to 1.36 Å and 2 C at 1.37 to 1.43 Å", "C3": "1 H at 1.08 Å, 1 C at 1.37 Å and 1 S at 1.71 Å (C–C–S 111°)", "C4, C5, C7 and C13": "2 H at 1.09 Å (110° apart), 1 O at 1.44 to 1.45 Å and 1 C at 1.50 to 1.51 Å (O–C–C 111 to 112°)", "C6": "2 C at 1.38 and 1.45 Å (130° apart) and 1 S at 1.73 Å", "C8": "1 H at 1.08 Å and 2 C at 1.38 and 1.40 Å (C–C–C 129°)", "C9": "3 C (1 at 1.38, 1 at 1.41 and 1 at 1.45 Å)", "C11": "1 N at 1.39 Å and 2 C at 1.40 and 1.41 Å", "C14": "1 H at 1.08 Å, 1 N at 1.36 Å and 1 C at 1.39 Å (N–C–C 108°)", "C15": "1 N at 1.16 Å and 1 C at 1.41 Å (N–C–C 177°)", "H1, H2, H3, H4, H5, H6, H7, H8, H9, H11 and H12": "1 C at 1.08 to 1.09 Å", "H10": "1 N at 1.01 Å, facing 1 N at 2.22 Å (N–H···N 133°)", "O1, O2, O3 and O4": "2 C at 1.35 to 1.45 Å (109 to 113° apart)", "N1": "1 H at 1.01 Å and 2 C at 1.36 and 1.39 Å (C–N–C 111°)", "N2": "1 C at 1.16 Å", "S": "2 C at 1.71 and 1.73 Å (94° apart)"}, "lowest_mixture_of_other_formulas": [{"formula": "C", "share_of_atoms": 0.422}, {"formula": "(NH4)2CO3·H2O", "space_group": "Pnma", "share_of_atoms": 0.333, "formation_energy_eV_per_atom": -0.855, "structure_is_from": "OQMD"}, {"formula": "H2O", "space_group": "R-3", "share_of_atoms": 0.118, "formation_energy_eV_per_atom": -1.067, "structure_is_from": "the Materials Project"}, {"formula": "(NH4)2S5", "space_group": "P2_1/c", "share_of_atoms": 0.073, "formation_energy_eV_per_atom": -0.3, "structure_is_from": "the Materials Project"}, {"formula": "(NH4)2S", "space_group": "Fm-3m", "share_of_atoms": 0.054, "formation_energy_eV_per_atom": -0.377, "structure_is_from": "OQMD"}], "energy_above_that_mixture_meV_per_atom": 336}, "structure": {"cell": {"a": 7.986, "b": 9.456, "c": 10.066, "alpha": 106.45, "beta": 96.96, "gamma": 113.54}, "sites": [["C", "2i", 0.0096, 0.2613, 0.1263], ["C", "2i", 0.0694, 0.4341, 0.1944], ["C", "2i", 0.0843, 0.2251, 0.0133], ["C", "2i", 0.1357, 0.7843, 0.6924], ["C", "2i", 0.1582, 0.631, 0.6806], ["C", "2i", 0.1915, 0.5299, 0.1329], ["C", "2i", 0.2114, 0.1751, 0.6438], ["C", "2i", 0.2614, 0.8175, 0.2819], ["C", "2i", 0.2762, 0.7069, 0.1665], ["C", "2i", 0.295, 0.0904, 0.4358], ["C", "2i", 0.3091, 0.9852, 0.3121], ["C", "2i", 0.3314, 0.2414, 0.4203], ["C", "2i", 0.3441, 0.3486, 0.6563], ["C", "2i", 0.3708, 0.2306, 0.2885], ["C", "2i", 0.3844, 0.7681, 0.0761], ["H", "2i", 0.0142, 0.7562, 0.6082], ["H", "2i", 0.0674, 0.1061, 0.9464], ["H", "2i", 0.0642, 0.1464, 0.6009], ["H", "2i", 0.179, 0.5783, 0.5765], ["H", "2i", 0.1987, 0.769, 0.359], ["H", "2i", 0.2285, 0.1618, 0.748], ["H", "2i", 0.2636, 0.8792, 0.6844], ["H", "2i", 0.2778, 0.661, 0.7668], ["H", "2i", 0.3095, 0.4368, 0.7278], ["H", "2i", 0.3787, 0.0415, 0.1264], ["H", "2i", 0.4024, 0.3177, 0.2344], ["H", "2i", 0.4914, 0.377, 0.6981], ["O", "2i", 0.0102, 0.4961, 0.3082], ["O", "2i", 0.1097, 0.8548, 0.8307], ["O", "2i", 0.2528, 0.0529, 0.5511], ["O", "2i", 0.3237, 0.3689, 0.52], ["N", "2i", 0.3578, 0.0777, 0.2251], ["N", "2i", 0.4809, 0.8203, 1.0066], ["S", "2i", 0.231, 0.4026, 0.9921]], "relaxed_in": "r²SCAN+rVV10", "before_relaxation": {"source": "a measured one from the Crystallography Open Database", "space_group": "P-1", "cell": {"a": 8.052, "b": 9.571, "c": 10.34, "alpha": 107.62, "beta": 94.43, "gamma": 113.68}, "sites": [["C", "2i", 0.0154, 0.2632, 0.1269], ["C", "2i", 0.0707, 0.434, 0.193], ["C", "2i", 0.0916, 0.2277, 0.0161], ["C", "2i", 0.1279, 0.7801, 0.692], ["C", "2i", 0.1536, 0.6302, 0.678], ["C", "2i", 0.19, 0.5279, 0.1312], ["C", "2i", 0.2142, 0.1714, 0.6426], ["C", "2i", 0.255, 0.813, 0.2772], ["C", "2i", 0.2709, 0.7042, 0.164], ["C", "2i", 0.2934, 0.0856, 0.4338], ["C", "2i", 0.3041, 0.9817, 0.3106], ["C", "2i", 0.3329, 0.2368, 0.4223], ["C", "2i", 0.3471, 0.3421, 0.6547], ["C", "2i", 0.3694, 0.2271, 0.2932], ["C", "2i", 0.3771, 0.7647, 0.0706], ["H", "2i", 0.0175, 0.7506, 0.621], ["H", "2i", 0.069, 0.1202, 0.9594], ["H", "2i", 0.085, 0.1512, 0.6096], ["H", "2i", 0.1783, 0.5879, 0.5853], ["H", "2i", 0.2031, 0.769, 0.3437], ["H", "2i", 0.2249, 0.1632, 0.7358], ["H", "2i", 0.2381, 0.8614, 0.6745], ["H", "2i", 0.2629, 0.6592, 0.7498], ["H", "2i", 0.3227, 0.4232, 0.7259], ["H", "2i", 0.3705, 0.0383, 0.1419], ["H", "2i", 0.4008, 0.3122, 0.2569], ["H", "2i", 0.4764, 0.3617, 0.6861], ["O", "2i", 0.0096, 0.4963, 0.3063], ["O", "2i", 0.1033, 0.8525, 0.8289], ["O", "2i", 0.2515, 0.0477, 0.5477], ["O", "2i", 0.3281, 0.3652, 0.5247], ["N", "2i", 0.3528, 0.0737, 0.2263], ["N", "2i", 0.4687, 0.8143, 0.9999], ["S", "2i", 0.234, 0.4027, 0.9923]]}}, "measured": ["Measured at 173 K: a = 8.052 Å, b = 9.571 Å, c = 10.340 Å, α = 107.62°, β = 94.43° and γ = 113.68° (Journal of the American Chemical Society, 2004; COD 4113321). The relaxed volume is 4.9% smaller. In the measured cell, the relaxed fractional coordinates put every atom but H within 0.10 Å of its measured place, and every H within 0.26 Å. A measured place of H is often rough, above all where it was found with X-rays, which hardly see H and put it too near the atom that it is bonded to."], "notes_on_the_results": {"notes": ["DFT reaches this structure both by itself and after a learned potential has taken the relaxation's first steps. No distortion of lower symmetry was looked for, except any that an order of spins or orbitals brings, so the crystal may be unstable against one.", "The strongest bonds, judged by their lengths, form separate C₁₅H₁₂O₄N₂S groups, and the shortest contact between those is H–H at 2.17 Å. Between atoms other than H it is N–N at 3.01 Å.", "No moments survive from a start with parallel spins.", "The band gap is indirect, from the zone-boundary point k = (0.5, 0, −0.5) to the zone-boundary point k = (0, 0, 0.5). The least direct gap lies at the zone-boundary point k = (0.5, 0, −0.5). Here k is in the reciprocal axes of the conventional cell.", "In our tests on crystals of molecules, so narrow a gap in r²SCAN+rVV10 was typically 25 to 40% narrower than HSE06's, which may itself be too narrow."]}, "run_times": {"relaxation_and_ground_state": ["The learned potential PET-MAD, first guess at the structure, which DFT may not use (68 atoms): 32 s on 4 vCPUs (Intel Xeon).", "r²SCAN+rVV10 single point, 2 runs (68 atoms, 18 k-points, spin-polarised): 15 s each on 16 vCPUs (AMD EPYC).", "r²SCAN+rVV10 relaxation, 5 runs (68 atoms): from 13 s (18 k-points, 2 steps) to 35 s (12 k-points, 10 steps) on 16 vCPUs, summing to 2.2 min.", "r²SCAN+rVV10 single point with band energies, 2 runs (68 atoms, 18 k-points): 17 s (bands at 44 k-points) and 39 s (bands at 95 k-points) on 16 vCPUs (AMD EPYC).", "Together these used 60 vCPU-minutes."]}}